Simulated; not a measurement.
{"formula": "Li2BeTiO4", "space_group": "I-4", "property": "relaxed structure and formation energy", "method": {"name": "r²SCAN", "program": "dft", "known_error": "On oxides and halides in our tests, it missed measured formation enthalpies by 0.07 eV per atom and volumes by 1% on average. Its competing phases and elements may have used any of our builds. Put on one zero, their energies agreed within 0.13 meV per atom in nine of ten, but about one magnetic run in fifty ended in another state."}, "notes": ["A learned potential took the relaxation's first steps, and DFT finished it. No distortion of lower symmetry was looked for, except any that an order of spins or orbitals brings, so the crystal may be unstable against one.", "The hull is built from a list of measured and predicted phases of these elements, in the same method. Most of those were relaxed by a learned potential and then loosely by DFT, which in a few left the potential's cell as it was.", "In our tests the cohesive energies of 22 transition metals missed by 0.4 eV per atom on average, and a compound carries its elements' errors in proportion.", "A label such as Li1 counts that element's sites, in the structure's order.", "The formation energy is relative to bcc Li, hcp Be, ω-Ti (lower in r²SCAN than its usual form) and O₂ molecules.", "Our list of phases has no other structure of this formula, so none was compared.", "In a wide-gap oxide of Ti, V, Nb, Ta, Mo or W, the gap in r²SCAN is typically 0 to 15% below the measured edge of absorption, by our tests."], "values": {"formation_energy_eV_per_atom": -2.818, "energy_above_hull_meV_per_atom": 80, "cohesive_energy_eV_per_atom": 5.69, "band_gap_eV": 5.41, "gap_is_direct": false, "least_direct_gap_eV": 5.49, "density_g_per_cm3": 2.88, "volume_Å3_per_atom": 9.72, "magnetic_order": "none", "dimensions_of_bonding": 3, "is_polar": false, "nearest_neighbours_Å": {"Be–O": 1.66, "Ti–O": 1.82, "Li–O": 1.96}, "neighbours": {"Li1": "4 O at 2.00 Å [LiO₄ tetrahedron, angles 103 to 123°]", "Li2": "4 O at 1.96 Å [LiO₄ tetrahedron, angles 107 to 115°]", "Be": "4 O at 1.66 Å [BeO₄ tetrahedron]", "Ti": "4 O at 1.82 Å [TiO₄ tetrahedron]", "O": "1 Be at 1.66 Å, 1 Ti at 1.82 Å and 2 Li at 1.96 and 2.00 Å"}, "shortest_distances_of_other_pairs_Å": {"Li–Li": 2.98, "Li–Be": 2.98, "Li–Ti": 2.98, "Be–Ti": 2.98}, "lowest_mixture_of_other_formulas": [{"formula": "Li2TiO3", "space_group": "C2/c", "share_of_atoms": 0.75, "formation_energy_eV_per_atom": -2.871, "structure_is_from": "the Materials Project"}, {"formula": "BeO", "space_group": "P6_3mc", "share_of_atoms": 0.25, "formation_energy_eV_per_atom": -2.978, "structure_is_from": "the Materials Project"}], "energy_above_that_mixture_meV_per_atom": 80}, "structure": {"cell": {"a": 4.393, "c": 8.058}, "sites": [["Li", "2a", 0, 0, 0], ["Li", "2c", 0, 0.5, 0.25], ["Be", "2b", 0, 0, 0.5], ["Ti", "2d", 0, 0.5, 0.75], ["O", "8g", 0.204, 0.2322, 0.6185]], "relaxed_in": "r²SCAN", "before_relaxation": {"source": "a calculated one from the Alexandria database", "space_group": "I-4", "cell": {"a": 4.456, "c": 8.128}, "sites": [["Li", "2a", 0, 0, 0], ["Li", "2c", 0, 0.5, 0.25], ["Be", "2b", 0, 0, 0.5], ["Ti", "2d", 0, 0.5, 0.75], ["O", "8g", 0.2005, 0.232, 0.6185]]}}, "notes_on_the_results": {"notes": ["Through its 4 O, each Li shares corners with 4 Li (Li–O–Li 98°), 4 Be and 4 Ti. Through its 4 O, Be shares corners with 8 Li and 4 Ti. Through its 4 O, Ti shares corners with 8 Li and 4 Be.", "No moments survive from a start with parallel spins.", "The band gap is indirect, from a point near k = (0.07, 0.44, 0) to the zone-boundary point k = (0, 0, 1). The least direct gap lies at a point near k = (0.2, 0.05, 1). Here k is in the reciprocal axes of the conventional cell."]}, "run_times": {"relaxation_and_ground_state": ["The learned potential PET-MAD, first guess at the structure, which DFT may not use (8 atoms): 14 s on 4 vCPUs (Intel Xeon).", "r²SCAN single point, 2 runs (8 atoms): 8 s (128 k-points, spin-polarised) and 10 s (576 k-points) on 4 vCPUs (Intel Xeon).", "r²SCAN relaxation (8 atoms, 128 k-points, 5 steps): 6 s on 4 vCPUs (AMD EPYC).", "r²SCAN single point with band energies, 3 runs (8 atoms, 128 k-points): from 8 s (bands at 23 k-points) to 14 s (bands at 127 k-points) on 4 vCPUs (Intel Xeon), summing to 31 s.", "Together these used 4.6 vCPU-minutes."]}}